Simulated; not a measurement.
{"formula": "C8H8O4W", "space_group": "Aea2", "property": "electric field gradients and quadrupole couplings", "method": {"name": "r²SCAN+rVV10", "program": "dft", "known_error": "In our tests on 74 crystals, 83 quadrupole couplings of various elements lay typically 10% from the measured ones, and within 25% four times in five, though small ones can be far off."}, "notes": ["The gradients are for atoms at rest. Vzz is the tensor's principal value of largest size. A coupling is the size of eQVzz/h, for the isotope's tabulated quadrupole moment Q (Stone, IAEA, INDC(NDS)-0833, 2021). A site's number counts its element's sites in the structure's order.", "Spin–orbit coupling is left out, which can move the gradients at and beside W. In our tests it moved some heavy elements' by next to nothing, and Bi's in Bi₂Se₃ by over half.", "We haven't compared a gradient at W with measurement, so the known error doesn't cover it.", "Our tests had no ²H. Where water or a CH₃, NH₃ or NH₄ group turns, a measured coupling is an average, and can be far smaller.", "The remaining notes are on the crystal's structure and ground state.", "In a crystal of molecules, the gap in r²SCAN+rVV10 was typically 35 to 45% narrower than by G₀W₀ in our tests."], "values": {"sites": {"W": {"Vzz_1e21_V_per_m2": 25.1, "asymmetry": 0.03}, "H1": {"Vzz_1e21_V_per_m2": 2.96, "asymmetry": 0.05, "isotope": "2H", "quadrupole_coupling_size_MHz": 0.204, "highest_NQR_line_MHz": 0.156}, "H2": {"Vzz_1e21_V_per_m2": 2.9, "asymmetry": 0.06, "isotope": "2H", "quadrupole_coupling_size_MHz": 0.2, "highest_NQR_line_MHz": 0.153}, "H3": {"Vzz_1e21_V_per_m2": 2.9, "asymmetry": 0.05, "isotope": "2H", "quadrupole_coupling_size_MHz": 0.2, "highest_NQR_line_MHz": 0.153}, "H4": {"Vzz_1e21_V_per_m2": 2.9, "asymmetry": 0.05, "isotope": "2H", "quadrupole_coupling_size_MHz": 0.201, "highest_NQR_line_MHz": 0.153}, "C1": {"Vzz_1e21_V_per_m2": -6.92, "asymmetry": 0.01}, "C2": {"Vzz_1e21_V_per_m2": -6.95, "asymmetry": 0.01}, "C3": {"Vzz_1e21_V_per_m2": 2.3, "asymmetry": 0.12}, "C4": {"Vzz_1e21_V_per_m2": 2.52, "asymmetry": 0.11}, "O1": {"Vzz_1e21_V_per_m2": -1.74, "asymmetry": 0.34, "Vzz_axis": "towards a neighbouring C", "isotope": "17O", "quadrupole_coupling_size_MHz": 1.08, "highest_NQR_line_MHz": 0.316}, "O2": {"Vzz_1e21_V_per_m2": -1.74, "asymmetry": 0.15, "Vzz_axis": "towards a neighbouring C", "isotope": "17O", "quadrupole_coupling_size_MHz": 1.08, "highest_NQR_line_MHz": 0.321}}}, "structure": {"cell": {"a": 12.229, "b": 6.192, "c": 12.34}, "sites": [["W", "4a", 0, 0, -0.0008], ["H", "8b", 0.0812, 0.0643, 0.4811], ["H", "8b", 0.1457, 0.227, 0.376], ["H", "8b", 0.1689, 0.2862, 0.6226], ["H", "8b", 0.2335, 0.4514, 0.5181], ["C", "8b", 0.0643, 0.1957, 0.1157], ["C", "8b", 0.0806, 0.1686, 0.8818], ["C", "8b", 0.117, 0.218, 0.4588], ["C", "8b", 0.1672, 0.3442, 0.5399], ["O", "8b", 0.1001, 0.3083, 0.1806], ["O", "8b", 0.1257, 0.2647, 0.816]], "relaxed_in": "r²SCAN+rVV10", "starting_structure": "a measured one from the Crystallography Open Database"}, "ground_state": {"method": "r²SCAN+rVV10", "program": "dft", "energy_above_hull_meV_per_atom": 374, "magnetic_order": "none"}, "notes_on_the_results": {"notes": ["By Löwdin's projections, O1's p orbital along the axis of Vzz holds 1.58 electrons, and the two across it 1.49 each on average; O2's p orbital along the axis of Vzz holds 1.58 electrons, and the two across it 1.49 each on average. These counts move charge from anions to cations, so they compare only between sites with like neighbours, and to about 0.03 electron. In our tests an imbalance of under 0.2 electron followed the gradient poorly.", "The remaining notes are on the crystal's structure and ground state.", "Its volume ends 6% smaller than in the measured structure from which it began. The calculation leaves out thermal and zero-point expansion."]}, "run_times": {"this_property": ["r²SCAN+rVV10 single point with electric field gradients (42 atoms, 108 k-points): 19 s on 16 vCPUs (AMD EPYC).", "r²SCAN+rVV10 single point (42 atoms, 108 k-points): 28 s on 16 vCPUs (AMD EPYC).", "Together these used 13 vCPU-minutes."]}}